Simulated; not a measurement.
{"formula": "BeTe", "space_group": "P6_3mc", "property": "electronic permittivity and Born charges", "method": {"name": "HSE06 perturbation theory, with the ions held, on the structure from r²SCAN", "program": "dft", "known_error": "In our tests of HSE06 on 19 crystals without moments, the electronic permittivity was typically 2% from the measured one, and at worst 35% too low."}, "notes": ["The indices and the reflectance, at normal incidence, hold well below the gap and above the vibrations, and the polarisability is by Clausius and Mossotti's relation. A single permittivity is a mean over directions, and the single index and the reflectance follow from the mean electronic permittivity. The principal indices are listed lowest first, and the birefringence is their spread.", "Tensors have x along a and y in the plane of a and b, and a Born tensor is that of the atom at its site's listed position, with a row for each direction of the field.", "The structure's stability wasn't tested in HSE06.", "The values leave out spin–orbit coupling.", "The remaining notes are on the crystal's structure and ground state.", "The gap in r²SCAN is typically 20 to 30% too narrow, by our tests.", "With spin–orbit coupling a gap in r²SCAN is usually too narrow, so it needn't be nearer the real one than the gap without."], "values": {"electronic_permittivity": 6.73, "refractive_index": 2.6, "principal_refractive_indices": [2.583, 2.583, 2.618], "birefringence": 0.035, "reflectance_below_the_gap": 0.197, "electronic_polarisability_Å3_per_formula_unit": 7.1, "electronic_permittivity_tensor": [[6.67, 0, 0], [0, 6.67, 0], [0, 0, 6.85]], "born_charges_e": [{"site": "Be", "mean": 1.37, "tensor": [[1.34, 0, 0], [0, 1.34, 0], [0, 0, 1.44]]}, {"site": "Te", "mean": -1.37, "tensor": [[-1.34, 0, 0], [0, -1.34, 0], [0, 0, -1.44]]}]}, "measured": ["Measured on BeTe (F-43m): electronic permittivity 6.9.", "Measured on BeTe (zinc blende, F-43m): electronic permittivity 7 (298 K, infrared reflection).", "Measured on BeTe (F-43m): refractive index 2.65 (at 589 nm)."], "structure": {"cell": {"a": 3.987, "c": 6.582}, "sites": [["Be", "2b", "1/3", "2/3", 0], ["Te", "2b", "1/3", "2/3", 0.3736]], "relaxed_in": "r²SCAN", "starting_structure": "a calculated one from the Materials Project"}, "ground_state": {"method": "r²SCAN", "program": "dft", "energy_above_hull_meV_per_atom": 6, "magnetic_order": "none"}, "notes_on_the_results": {"notes": ["The remaining notes are on the crystal's structure and ground state.", "The crystal lies 6 meV per atom above another structure of this formula, one from the Materials Project in space group F-43m."]}, "run_times": {"this_property": ["HSE06 single point (4 atoms, 48 k-points): 7 s on 16 vCPUs (AMD EPYC).", "HSE06 DFPT permittivity and Born charges with their ground state (4 atoms, 48 k-points, 600-point k-mesh for the field's response in a reduced basis, 1,568-point k-mesh for the sum of the electric susceptibility, 18-point k-mesh for the exact exchange in that response): 2.6 min on 16 vCPUs (AMD EPYC).", "Together these used 43 vCPU-minutes."]}}